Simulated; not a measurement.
{"formula": "CaCoSn3", "space_group": "I4mm", "property": "orbital make-up of the electronic states", "method": {"name": "r²SCAN, with Löwdin's projections of the states", "program": "our DFT code", "known_error": "In our tests on 61 crystals, our DFT code and VASP agreed within 0.05 eV on a centre and 1 point on a share nine times in ten, but another choice of orbitals often changes a share by 10 to 60% of itself, and typically moves a centre by 0.1 eV, or by 0.3 for an early metal's d and 0.7 for a metal's p."}, "notes": ["Our DFT code projects the states on free atoms' orbitals, made orthogonal by Löwdin's method, and our own script averages over energy, so counts and shares are approximate.", "A shell's centre is the mean energy of the middle 80% of its filled states, over all its element's atoms, and its marks are the means around their 10% and 90% points. Its count includes its share of the bonds, so a formally empty shell has one too.", "Energies are from the Fermi level, and states are counted down to −12 eV, or −17 for Sn 5s and Sn 5p. A shell may have gaps between its marks, so its centre is a mean and needn't be a level. Weight in a distant band can pull a mark far out, and the centre too.", "Densities of states are of both spins, and are converged to about 5%, except beside narrow peaks and in dips. Those at the Fermi level are averaged over about 0.1 eV, so beside a steep edge they take in its tail.", "The rest of the states lies in shells that aren't named, such as most elements' outer s, or in no orbital, as between the atoms. Most metals' empty p shells aren't projected on, so their neighbours' counts and shares take in part of that weight.", "The empty d shell of Ca is projected on for the shares, and not for the counts.", "The d shell of Ca is wide enough to take in part of the neighbours' states, so its weight at the Fermi level can be too high.", "These states are calculated without spin–orbit coupling, which would split Sn 5p.", "The remaining notes are on the crystal's structure and ground state.", "r²SCAN puts the magnetic metals Cr, Fe and Co too low in energy beside many of their compounds, so one that has been made can seem unstable, most of all where that element is among its competing phases. r²SCAN puts grey tin, the reference for Sn, about 0.1 eV per atom too far below white tin, the metal (against the real difference in Mehl et al., arXiv:2010.07168). So a metal's formation energy can be about 0.1 eV too high for each Sn atom, as our fit to measured intermetallics also finds, with a wide scatter. That changes its energy above the hull only where elemental Sn is a competing phase."], "structure": {"cell": {"a": 4.642, "c": 10.855}, "sites": [["Ca", "2a", 0, 0, 0], ["Co", "2a", 0, 0, 0.3327], ["Sn", "2a", 0, 0, 0.5542], ["Sn", "4b", 0, 0.5, 0.2474]], "relaxed_in": "r²SCAN", "starting_structure": "a calculated one from the Open Quantum Materials Database"}, "values": {"filled_shells": {"Co 3d": {"electrons_per_atom": 8.1, "centre_eV": -1.44, "lower_mark_eV": -2.9, "upper_mark_eV": -0.5}, "Sn 5s": {"electrons_per_atom": 1.6, "centre_eV": -7.27, "lower_mark_eV": -10.0, "upper_mark_eV": -2.9}, "Sn 5p": {"electrons_per_atom": 2.9, "centre_eV": -2.96, "lower_mark_eV": -7.3, "upper_mark_eV": -0.7}}, "states_at_the_fermi_level_per_eV_per_atom": 0.44, "mean_states_per_eV_per_atom_in_ranges_from_the_fermi_level": {"−1.5 to 0 eV": 1.02, "−0.3 to 0 eV": 0.59, "0 to 0.3 eV": 0.38, "0 to 1.5 eV": 0.4}, "shares_at_the_fermi_level_percent": {"Sn 5p": 39, "Co 3d": 36, "Sn 5s": 10, "Ca 3d": 10, "the rest": 6}, "states_at_the_fermi_level_per_eV_per_atom_of_its_element": {"Ca 3d": 0.21, "Co 3d": 0.79, "Sn 5s": 0.069, "Sn 5p": 0.28}}, "ground_state": {"method": "r²SCAN", "program": "our DFT code", "energy_above_hull_meV_per_atom": 94, "magnetic_order": "none"}, "notes_on_the_results": {"notes": ["Within 1.5 eV of the Fermi level the density of states, per eV and atom and averaged over about 0.1 eV, is highest (2.17) at −1.30 eV. It stays above half of that from −1.68 to −1.12 eV, which reaches beyond those 1.5 eV. Within 1.5 eV of the Fermi level it is lowest (0.27) at the upper end of that range."]}, "run_times": {"this_property": ["Our DFT code, r²SCAN single point with density of states, 2 runs (5 atoms, 8×8×8 k-mesh, 15×15×15 k-mesh for the density of states): 80 s to 1.9 min each on 4 vCPUs (Intel Xeon).", "Of these, the runs added for the analysis of the shells (methods run: r²SCAN) used 7.5 vCPU-minutes.", "Of these, the runs added for the analysis of the Fermi level (methods run: r²SCAN) used 5.3 vCPU-minutes.", "A calculation may also rest on runs that weren't added for it."]}}